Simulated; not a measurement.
{"fragment": "SiCl4", "formula": "SiCl4", "covered_by": "Cl*, 12 in the cell, or 7.6 a nm²", "face": "IrSi(011)", "about": "Part of a network of reactions for the thermal atomic layer deposition of IrSi on itself. The slab was cut from the crystal at rev-vdW-DF2's lattice (a = 5.556, b = 3.295, c = 6.265 Å), and is 7.4 Å thick, with its lowest 50% of atoms held and Si outermost. In rev-vdW-DF2 it had the lowest surface energy, by only 1 to 3%, of 38 endings of 9 low-index faces that aren't polar, each in its smallest cell, at chemical potentials midway between those of the film's equilibria with its two neighbouring solids. In rev-vdW-DF2's tests of this slab with Cl, CO and an adatom, a finer k-mesh than the energies' moved an energy of adsorption by up to 0.03 eV (1.6%), and more held layers by 0.07 eV (4.1%), where the percentages are of those energies' mean size.", "method": "Plane-wave PAW DFT in our DFT code. rev-vdW-DF2 made the structures and vibrations, from starts that learned potentials proposed, and r²SCAN+rVV10, optB88-vdW and RPBE are single points on those structures. optB88-vdW is close kin to rev-vdW-DF2, so their agreement shows little. RPBE has no dispersion, so it binds large fragments too weakly, to the slab and to each other. A star marks what is adsorbed. Energies are electronic, with no zero-point energy unless they say so. PET-MAD ran with D3 dispersion. The slab is Ir48Si48, with its lowest 48 atoms held, in a cell of 1.57 nm² by 27.5 Å, with a dipole correction. Its k-mesh is 2×2 shifted for structures and 2×2 shifted for energies, which are extrapolated from a Gaussian smearing of 0.2 eV. Each energy had a search for lower electronic states. rev-vdW-DF2's also tested for a magnet, and the other methods have spin only where it found one. In a bond or a structure the slab's atoms are marked (s) and the layer's (l), and z is from the slab's highest atom under the layer alone. Atoms count as bonded within 1.22 times the sum of their covalent radii plus 0.1 Å, and hollows of different stacking aren't told apart. Wavenumbers are with the slab held still, so by the reduced mass the stretch of a bond to one of its atoms is too low, by up to about half where that atom is much the lighter. The layer is held still too, so the stretch of a heavy atom's bond to one of its light atoms can be several times too low. The layer's copies are spectators, and whatever the equation names is added to them. Every structure has that same count, which stay whole on the slab but are arranged anew, and its energy is taken against the layer alone, as its own search arranged it, which needn't be the lowest way. What is added can squeeze the spectators into the rest of a small cell, which can cost more than on a wide face at this coverage. Only a metal atom that is added, bare or in a complex, may bond to spectators, and not if one of its ligands is their like. Any other bond to one counts as another species, and so as another step. Whether such a layer would form, or last at a process's temperature, isn't tested here.", "the_layer_alone_in_rev-vdW-DF2": {"copies_by_their_bonds": {"Cl to 1 Si": 8, "Cl to 2 Ir": 4}}, "known_errors": ["Against 9 binding energies of H, O and small molecules on Ru, Rh and Ir, derived from measurements, the mean absolute error was 0.33 eV (29% of the mean size) in rev-vdW-DF2, 0.49 (43%) in r²SCAN+rVV10, 0.33 (29%) in optB88-vdW and 0.29 (25%) in RPBE. In rev-vdW-DF2, all of them were too strong. RPBE's error is mostly that of NH₃ and two alkanes, which it binds too weakly or not at all. In rev-vdW-DF2, 7 differences between them of over 0.2 eV (0.61 on average) were 25% off, and 100% had the right sign. So rev-vdW-DF2 missed our pass mark (0.2 eV and 25%, with differences under 50% off and 85% right in sign). Trends between faces are barely tested. No measured case had a halogen, a precursor or a large ligand, or was on Mo or a compound.", "That check is of clean faces. Among spectators only two values were checked, water's binding among O on Ru and CO's barrier to burning among O on Rh (with 0.44 of a layer, against the measured 0.5), and the mean absolute error was 0.18 eV (20% of the mean size) in rev-vdW-DF2, 0.33 (37%) in r²SCAN+rVV10, 0.18 (21%) in optB88-vdW and 0.27 (30%) in RPBE. These are too few for a pass.", "A lower arrangement may exist. A fragment that is no step's reactant has seldom had such a start.", "Of 161 random states and tops on covered faces, a search twice as long from another seed found one lower by over 0.1 eV for 29 (18%), by 1.12 eV at most, and only a higher one for 25. It found one for 1 of the 2 that had none.", "In 14 random cases with no spin in the narrower cells, VASP's r²SCAN+rVV10 gave the saddles' heights over their two ends within 0.008 eV of this program's on average (1.0% of their mean size), and 0.04 eV at worst."], "search": "The learned potential PET-MAD relaxed 56 starts, and then 32 changes to the lowest. The starts brought the free molecule down onto the layer or into a hole in it, or took its poses from the clean face, so a lower form may lie behind a barrier. Another learned potential relaxed the lowest again. DFT relaxed 5 of the proposed structures.", "reaction": "SiCl4(g) → SiCl4*", "its_energy_eV": {"covered": {"rev-vdW-DF2": -0.34, "r²SCAN+rVV10": -0.36, "optB88-vdW": -0.48, "RPBE": 0.18, "range": "0.66 eV, 194% of their mean size (0.14 eV without RPBE)", "signs": "differ, but only by RPBE's"}, "clean": {"rev-vdW-DF2": -0.44, "r²SCAN+rVV10": -0.52, "optB88-vdW": -0.55, "RPBE": 0.28}}, "rise_from_the_clean_face_eV": {"rev-vdW-DF2": 0.1, "r²SCAN+rVV10": 0.17, "optB88-vdW": 0.07, "RPBE": -0.1, "range": "0.27 eV, 245% of their mean size (0.10 eV without RPBE)", "signs": "differ, but only by RPBE's"}, "in_rev-vdW-DF2": {"bonded": "it lies clear of the slab", "bonded_on_the_clean_face": "no bond to the slab", "bonds_to_the_slab_Å": "none, and the nearest contact is 5.07 Å", "own_bonds_Å": {"Cl1–Si2": 2.04, "Si2–Cl3": 2.04, "Si2–Cl4": 2.04, "Si2–Cl5": 2.04}, "bader_charge_e": 0.01, "bader_charges_e": {"Cl1": -0.71, "Si2": 2.87, "Cl3": -0.71, "Cl4": -0.72, "Cl5": -0.71}, "work_function_eV": {"the_layer_alone": 5.96, "with_it": 5.94}, "wavenumbers_cm-1": "6 12 21 27 35 38 139 141 207 208 208 396 583 585 592", "to_the_nearest_spectators_Å": ["Cl5–Cl(l) 3.55", "Cl3–Cl(l) 3.67", "Cl5–Cl(l) 3.68"], "structure_Å": "Cl1 0.00 0.00 4.28; Si2 -1.64 -0.71 5.26; Cl3 -3.00 0.80 5.50; Cl4 -1.08 -1.41 7.09; Cl5 -2.49 -2.21 4.19; Cl(l) -1.13 -1.20 1.06; Cl(l) -2.66 2.01 2.05; Cl(l) -3.33 -4.00 1.08"}, "run_times": ["a search for a fragment's layers with the learned potential PET-MAD (120 atoms): 4,595 s on 16 vCPUs (AMD EPYC).", "anneals by molecular dynamics, and relaxations with a learned potential, and not DFT (108 atoms): 112 s on one shared H100.", "relaxations with a learned potential, and not DFT, 2 runs (108 to 113 atoms): 1 s each on one shared H100.", "rev-vdW-DF2 relaxation of a slab in our DFT code, 9 runs (108 to 113 atoms): 113 to 673 s each on 16 vCPUs (AMD EPYC, Intel Xeon).", "rev-vdW-DF2 single point on a slab in our DFT code, with a search for lower electronic states, 4 runs (108 to 113 atoms): 39 to 763 s each on 16 vCPUs (AMD EPYC, Intel Xeon).", "a search for a fragment's poses with the learned potential PET-MAD (101 atoms): 431 s on 16 vCPUs (AMD EPYC).", "a search for a fragment's poses among spectators with the learned potential PET-MAD (113 atoms): 449 s on 16 vCPUs (Intel Xeon).", "r²SCAN+rVV10 single point on a slab in our DFT code, with a search for lower electronic states, 2 runs (108 to 113 atoms): 174 to 232 s each on 16 vCPUs (AMD EPYC, Intel Xeon).", "optB88-vdW single point on a slab in our DFT code, with a search for lower electronic states, 2 runs (108 to 113 atoms): 54 to 63 s each on 16 vCPUs (AMD EPYC, Intel Xeon).", "RPBE single point on a slab in our DFT code, with a search for lower electronic states, 2 runs (108 to 113 atoms): 81 to 114 s each on 16 vCPUs (Intel Xeon).", "rev-vdW-DF2 force constants of an adsorbate by finite differences in our DFT code (113 atoms): 703 s on 16 vCPUs (AMD EPYC)."]}